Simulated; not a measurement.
{"material": "amorphous Mg₂Y₂O₅ on Ge", "family": "amorphous insulators on silicon, germanium and other cubic channels", "design": {"channel": "Ge", "host": "Y", "guest": "Mg", "share": 0.5, "nitrogen": 0}, "what": "one periodic stack of amorphous Mg₂Y₂O₅ and Ge(001), with two interfaces", "formula": "Mg30Y30Ge88O91", "method": "A stack is periodic, with two abrupt interfaces on Ge(001), and has no native oxide, interlayer, hydrogen or fixed charge. The insulator has just enough extra anions to take the electrons of the faces' cut bonds. The insulator was melted and quenched between the faces by the learned potential PET-MAD, with every mass set to 25 u, under restraints that keep the channel whole, its back bonds free of anions, the anions apart and the film unpolarised. Then r²SCAN relaxed it for up to about eight steps at one k-point, with the channel's inner planes held, and lined up the two sides by the potentials at their atoms. The insulator's edges are medians over 6 cells of the glass alone, which PET-MAD quenched and r²SCAN relaxed. They are from PBE0 with 1/ε∞ of exact exchange, in one snapshot of PET-MAD's zero-point and 300 K vibrations. The channel's edges are HSE06's at r²SCAN's lattice, with the valence edge raised as spin–orbit coupling raises r²SCAN's. The code is our DFT code, but for the channel's lattice and spin–orbit shift and the glass's ε∞, which are VASP's.", "check_against_measurements": {"summary": "This method failed its check, against internal photoemission from one group on 12 channels and photoemission from seven groups on silicon. Between channels, a change in the insulator's conduction edge over the channel's valence edge was 0.68 eV off (root mean square), where 0.5 was allowed and predicting no change gives 0.70. A change of insulator was 0.69 eV off for electrons, against 0.64, and 0.87 for holes, against 0.92. Without silica, both were about twice as far off as predicting no change. Against internal photoemission, the conduction edges of insulators other than silica lay 0.5 eV too low on silicon, on average, and 0.5 eV too high on germanium. Barriers for holes were 0.7 eV too high on average, and Al₂O₃'s and HfO₂'s on silicon 0.9 to 2.3 eV too high. Nine of the alloy channels weren't compared, SiGe among them. The channel's gap, which the barrier for electrons subtracts, is unchecked, as are the density, the permittivity and the bonds.", "properties": {}}, "caveats": ["The potential feels no long-range field, and it sets where the ions near the interface end up, and so the interface's dipole. Melting eight pairs again in r²SCAN moved their mean barriers by up to 0.7 eV, and the standard errors leave that out.", "A stack has a gap if r²SCAN gives it over 0.3 eV at its one k-point. The others are averaged in, and the mean is unsound if they are the majority.", "By our own rule, a cell is partly crystallised if its cations' strongest Bragg peak is over half a perfect crystal's. Glassy ones have 0.15 to 0.4 of it, and some lie between.", "The hybrid's gaps of these glasses can miss those of real films by about 2 eV either way. Silica's is 9.9 eV against a measured 8.9 (Afanas'ev and Stesmans, 2000)."], "this_stack": {"electron_barrier_ev": 2.933, "hole_barrier_ev": 2.121, "r2scan_gap_at_one_k_point_ev": 0.877}, "mean_of_all_stacks": {"electron_barrier_ev": 2.555, "hole_barrier_ev": 2.498, "percent_with_a_gap": 90.0}, "partly_crystallised": false, "strongest_bragg_peak_of_the_cations": 0.277, "mean_atom_of_the_channel_faces": {"bonds_to_insulator_anions": 2.0, "bonds_to_insulator_cations": 0.0, "bonds_along_the_face": 0.0, "share_with_under_four_bonds": 0.0}, "largest_force_left_ev_angstrom": 0.036, "quench_ps": 14.1, "structure_from_learned_potential": {"lattice_angstrom": [[11.361, 0.0, 0.0], [0.0, 11.361, 0.0], [0.0, 0.0, 32.385]], "sites_fractional": [["Ge", 0.033, 0.9995, 0.4359], ["Ge", 0.2218, 0.2212, 0.435], ["Ge", 0.989, 0.4889, 0.4347], ["Ge", 0.2763, 0.76, 0.4377], ["Ge", 0.4787, 0.972, 0.4516], ["Ge", 0.777, 0.2628, 0.438], ["Ge", 0.5074, 0.5164, 0.4386], ["Ge", 0.7409, 0.7215, 0.4478], ["Ge", 0.125, 0.3709, 0.3921], ["Ge", 0.3807, 0.1137, 0.3996], ["Ge", 0.1436, 0.8721, 0.3914], ["Ge", 0.3823, 0.6278, 0.3923], ["Ge", 0.6266, 0.3728, 0.3977], ["Ge", 0.8831, 0.1159, 0.3964], ["Ge", 0.6279, 0.8726, 0.4041], ["Ge", 0.8714, 0.6278, 0.3948], ["Ge", 0.9967, 0.2469, 0.3503], ["Ge", 0.2582, 0.0039, 0.3498], ["Ge", 0.0021, 0.7519, 0.3518], ["Ge", 0.252, 0.501, 0.3512], ["Ge", 0.4992, 0.2476, 0.3542], ["Ge", 0.748, 0.9961, 0.3547], ["Ge", 0.5079, 0.7562, 0.3522], ["Ge", 0.7476, 0.4988, 0.3515], ["Ge", 0.125, 0.125, 0.307], ["Ge", 0.375, 0.375, 0.307], ["Ge", 0.125, 0.625, 0.307], ["Ge", 0.375, 0.875, 0.307], ["Ge", 0.625, 0.125, 0.307], ["Ge", 0.875, 0.375, 0.307], ["Ge", 0.625, 0.625, 0.307], ["Ge", 0.875, 0.875, 0.307], ["Ge", 0.0, 0.0, 0.2631], ["Ge", 0.25, 0.25, 0.2631], ["Ge", 0.0, 0.5, 0.2631], ["Ge", 0.25, 0.75, 0.2631], ["Ge", 0.5, 0.0, 0.2631], ["Ge", 0.75, 0.25, 0.2631], ["Ge", 0.5, 0.5, 0.2631], ["Ge", 0.75, 0.75, 0.2631], ["Ge", 0.125, 0.375, 0.2193], ["Ge", 0.375, 0.125, 0.2193], ["Ge", 0.125, 0.875, 0.2193], ["Ge", 0.375, 0.625, 0.2193], ["Ge", 0.625, 0.375, 0.2193], ["Ge", 0.875, 0.125, 0.2193], ["Ge", 0.625, 0.875, 0.2193], ["Ge", 0.875, 0.625, 0.2193], ["Ge", 0.0, 0.25, 0.1754], ["Ge", 0.25, 0.0, 0.1754], ["Ge", 0.0, 0.75, 0.1754], ["Ge", 0.25, 0.5, 0.1754], ["Ge", 0.5, 0.25, 0.1754], ["Ge", 0.75, 0.0, 0.1754], ["Ge", 0.5, 0.75, 0.1754], ["Ge", 0.75, 0.5, 0.1754], ["Ge", 0.125, 0.125, 0.1316], ["Ge", 0.375, 0.375, 0.1316], ["Ge", 0.125, 0.625, 0.1316], ["Ge", 0.375, 0.875, 0.1316], ["Ge", 0.625, 0.125, 0.1316], ["Ge", 0.875, 0.375, 0.1316], ["Ge", 0.625, 0.625, 0.1316], ["Ge", 0.875, 0.875, 0.1316], ["Ge", 0.0002, 0.0011, 0.0881], ["Ge", 0.253, 0.2486, 0.0873], ["Ge", 0.9955, 0.5077, 0.085], ["Ge", 0.2466, 0.7552, 0.0862], ["Ge", 0.5003, 0.0014, 0.0839], ["Ge", 0.7495, 0.251, 0.0868], ["Ge", 0.5016, 0.5003, 0.0902], ["Ge", 0.7536, 0.7511, 0.0842], ["Ge", 0.1351, 0.3863, 0.0466], ["Ge", 0.3749, 0.1293, 0.0388], ["Ge", 0.1166, 0.8804, 0.0407], ["Ge", 0.3918, 0.6374, 0.0484], ["Ge", 0.616, 0.3734, 0.0452], ["Ge", 0.8866, 0.134, 0.0447], ["Ge", 0.6368, 0.8852, 0.0395], ["Ge", 0.8801, 0.6349, 0.0345], ["Ge", 0.032, 0.247, 0.0029], ["Ge", 0.2304, 0.0161, 0.9965], ["Ge", 0.9785, 0.796, 0.9862], ["Ge", 0.2755, 0.5058, 0.0075], ["Ge", 0.4707, 0.2858, 0.9957], ["Ge", 0.774, 0.012, 0.9976], ["Ge", 0.5286, 0.7357, 0.9994], ["Ge", 0.7307, 0.5019, 0.0007], ["O", 0.0169, 0.0265, 0.8929], ["O", 0.8856, 0.0224, 0.8179], ["Mg", 0.1541, 0.8428, 0.6646], ["O", 0.4177, 0.5176, 0.893], ["Mg", 0.864, 0.0397, 0.7549], ["O", 0.0447, 0.7768, 0.9371], ["O", 0.8115, 0.2609, 0.5695], ["Y", 0.451, 0.939, 0.5601], ["O", 0.2546, 0.8441, 0.7118], ["O", 0.6975, 0.0298, 0.7367], ["O", 0.1948, 0.0232, 0.7744], ["O", 0.43, 0.4813, 0.4839], ["Mg", 0.7222, 0.8854, 0.5834], ["O", 0.0483, 0.6507, 0.7603], ["O", 0.4475, 0.0438, 0.7523], ["O", 0.6253, 0.9672, 0.8871], ["Y", 0.6653, 0.605, 0.76], ["O", 0.5171, 0.022, 0.5009], ["Mg", 0.6761, 0.3843, 0.581], ["O", 0.245, 0.5223, 0.829], ["Y", 0.0976, 0.1909, 0.9095], ["Y", 0.352, 0.0846, 0.815], ["Y", 0.1915, 0.196, 0.537], ["O", 0.8155, 0.7442, 0.6047], ["O", 0.5137, 0.7083, 0.7367], ["O", 0.309, 0.0785, 0.5748], ["Mg", 0.0585, 0.119, 0.6726], ["Mg", 0.9454, 0.71, 0.8916], ["O", 0.7932, 0.2526, 0.7817], ["Y", 0.2297, 0.5347, 0.9015], ["O", 0.762, 0.1782, 0.876], ["Y", 0.1179, 0.6777, 0.5943], ["O", 0.1936, 0.4533, 0.6468], ["O", 0.159, 0.3539, 0.7496], ["O", 0.7183, 0.4362, 0.637], ["O", 0.7589, 0.6723, 0.7017], ["O", 0.5893, 0.6863, 0.8665], ["Mg", 0.9118, 0.8534, 0.6418], ["Y", 0.5705, 0.4016, 0.6776], ["Y", 0.3736, 0.4909, 0.608], ["Mg", 0.1436, 0.8794, 0.8901], ["O", 0.4947, 0.5715, 0.6546], ["O", 0.3711, 0.8598, 0.4665], ["O", 0.0183, 0.538, 0.4864], ["Mg", 0.3006, 0.0099, 0.7237], ["O", 0.2626, 0.9359, 0.9509], ["Mg", 0.2836, 0.7581, 0.9507], ["O", 0.1328, 0.1359, 0.9786], ["O", 0.5224, 0.2582, 0.9465], ["Mg", 0.4442, 0.1976, 0.5916], ["O", 0.6206, 0.3777, 0.8823], ["O", 0.314, 0.2785, 0.819], ["O", 0.8065, 0.5956, 0.9014], ["Mg", 0.6069, 0.1196, 0.8592], ["Mg", 0.0374, 0.7221, 0.4888], ["O", 0.0393, 0.2293, 0.6274], ["Y", 0.1338, 0.3545, 0.8269], ["Y", 0.4223, 0.3156, 0.8795], ["O", 0.7676, 0.5144, 0.5448], ["Y", 0.675, 0.3787, 0.816], ["Mg", 0.7534, 0.66, 0.8482], ["Y", 0.6483, 0.04, 0.6624], ["O", 0.8244, 0.8131, 0.8663], ["O", 0.6198, 0.6105, 0.9808], ["O", 0.5491, 0.2197, 0.8139], ["Mg", 0.4691, 0.3678, 0.5279], ["Y", 0.4216, 0.9385, 0.8961], ["O", 0.513, 0.5161, 0.802], ["O", 0.0107, 0.7618, 0.5463], ["O", 0.0169, 0.7255, 0.6677], ["O", 0.4559, 0.7816, 0.9549], ["O", 0.5804, 0.7995, 0.5609], ["Mg", 0.1123, 0.177, 0.7534], ["O", 0.9605, 0.1532, 0.721], ["Y", 0.1332, 0.8405, 0.7672], ["Y", 0.2843, 0.3093, 0.6848], ["O", 0.7469, 0.1019, 0.9553], ["Y", 0.5736, 0.8892, 0.7517], ["Mg", 0.6893, 0.1435, 0.5367], ["Mg", 0.1267, 0.6493, 0.8202], ["Mg", 0.8878, 0.1945, 0.8302], ["Mg", 0.0683, 0.3898, 0.6079], ["O", 0.0596, 0.8191, 0.8344], ["O", 0.2134, 0.1371, 0.6978], ["O", 0.2599, 0.2935, 0.4807], ["Mg", 0.8761, 0.6513, 0.5568], ["O", 0.2509, 0.5815, 0.5638], ["O", 0.7521, 0.4149, 0.9554], ["O", 0.5281, 0.4941, 0.5654], ["O", 0.4256, 0.3137, 0.6379], ["O", 0.7072, 0.7885, 0.794], ["O", 0.5694, 0.2578, 0.5547], ["O", 0.2783, 0.7449, 0.8902], ["Mg", 0.0699, 0.0228, 0.8316], ["O", 0.2379, 0.0053, 0.863], ["O", 0.2761, 0.7288, 0.7902], ["O", 0.5702, 0.8804, 0.6823], ["O", 0.7543, 0.2347, 0.4896], ["O", 0.0619, 0.1858, 0.8114], ["O", 0.228, 0.8282, 0.6098], ["O", 0.2247, 0.5993, 0.9676], ["Mg", 0.1686, 0.983, 0.5949], ["Mg", 0.6314, 0.8437, 0.8471], ["O", 0.6151, 0.6209, 0.4608], ["Mg", 0.3438, 0.6998, 0.7342], ["O", 0.9971, 0.3102, 0.9548], ["O", 0.2205, 0.3374, 0.8939], ["O", 0.7768, 0.5372, 0.8098], ["Mg", 0.8794, 0.8529, 0.8097], ["O", 0.9407, 0.8764, 0.7504], ["O", 0.6718, 0.2237, 0.6865], ["Y", 0.1097, 0.5198, 0.7143], ["Y", 0.3632, 0.4279, 0.7743], ["Y", 0.8433, 0.5714, 0.6474], ["O", 0.0568, 0.0498, 0.5541], ["O", 0.2, 0.6762, 0.4741], ["O", 0.9339, 0.4611, 0.6942], ["Y", 0.6026, 0.5498, 0.9123], ["O", 0.8021, 0.0036, 0.5474], ["O", 0.8031, 0.9833, 0.6322], ["O", 0.465, 0.8843, 0.8306], ["O", 0.9757, 0.5386, 0.595], ["O", 0.8652, 0.9021, 0.9707], ["O", 0.4371, 0.3098, 0.7259], ["O", 0.887, 0.3761, 0.4511], ["Y", 0.6144, 0.6303, 0.5329], ["O", 0.1245, 0.1132, 0.4608], ["O", 0.4403, 0.1214, 0.8784], ["O", 0.9766, 0.3096, 0.8694], ["O", 0.3636, 0.3969, 0.982], ["Y", 0.5846, 0.1889, 0.7492], ["Y", 0.2191, 0.4789, 0.5107], ["O", 0.3203, 0.341, 0.5573], ["O", 0.2988, 0.5379, 0.7238], ["O", 0.0509, 0.9699, 0.642], ["Mg", 0.9182, 0.723, 0.7245], ["Mg", 0.6901, 0.2577, 0.9275], ["Y", 0.9152, 0.4434, 0.9094], ["Y", 0.8894, 0.3769, 0.5239], ["Y", 0.9113, 0.1166, 0.5949], ["Mg", 0.9489, 0.9277, 0.5291], ["O", 0.666, 0.417, 0.7387], ["O", 0.798, 0.7257, 0.4982], ["O", 0.0457, 0.5677, 0.8771], ["O", 0.993, 0.8918, 0.4722], ["Mg", 0.5755, 0.7105, 0.6777], ["O", 0.0759, 0.3505, 0.5435], ["Y", 0.8217, 0.9958, 0.8964], ["Y", 0.833, 0.3096, 0.7171], ["Y", 0.4073, 0.6712, 0.8378], ["O", 0.5554, 0.0439, 0.5995]]}, "structure_after_r2scan": {"lattice_angstrom": [[11.361, 0.0, 0.0], [0.0, 11.361, 0.0], [0.0, 0.0, 32.385]], "sites_fractional": [["Ge", 0.0305, 0.004, 0.4361], ["Ge", 0.2235, 0.2261, 0.4356], ["Ge", 0.9768, 0.4839, 0.4354], ["Ge", 0.2649, 0.7601, 0.4386], ["Ge", 0.4738, 0.9694, 0.4502], ["Ge", 0.768, 0.2603, 0.4359], ["Ge", 0.5132, 0.5171, 0.437], ["Ge", 0.7398, 0.7208, 0.4445], ["Ge", 0.1214, 0.3725, 0.3937], ["Ge", 0.3777, 0.1145, 0.3996], ["Ge", 0.1395, 0.8751, 0.3915], ["Ge", 0.3777, 0.6276, 0.3941], ["Ge", 0.6253, 0.3731, 0.3955], ["Ge", 0.8805, 0.1171, 0.3963], ["Ge", 0.6257, 0.8722, 0.4037], ["Ge", 0.8695, 0.6255, 0.3933], ["Ge", 0.9964, 0.2471, 0.3503], ["Ge", 0.2568, 0.0036, 0.3493], ["Ge", 0.0016, 0.7515, 0.3512], ["Ge", 0.2505, 0.5003, 0.3514], ["Ge", 0.4974, 0.2467, 0.3528], ["Ge", 0.747, 0.9961, 0.3537], ["Ge", 0.5049, 0.7542, 0.3523], ["Ge", 0.7473, 0.4976, 0.3499], ["Ge", 0.125, 0.125, 0.307], ["Ge", 0.375, 0.375, 0.307], ["Ge", 0.125, 0.625, 0.307], ["Ge", 0.375, 0.875, 0.307], ["Ge", 0.625, 0.125, 0.307], ["Ge", 0.875, 0.375, 0.307], ["Ge", 0.625, 0.625, 0.307], ["Ge", 0.875, 0.875, 0.307], ["Ge", 0.0, 0.0, 0.2631], ["Ge", 0.25, 0.25, 0.2631], ["Ge", 0.0, 0.5, 0.2631], ["Ge", 0.25, 0.75, 0.2631], ["Ge", 0.5, 0.0, 0.2631], ["Ge", 0.75, 0.25, 0.2631], ["Ge", 0.5, 0.5, 0.2631], ["Ge", 0.75, 0.75, 0.2631], ["Ge", 0.125, 0.375, 0.2193], ["Ge", 0.375, 0.125, 0.2193], ["Ge", 0.125, 0.875, 0.2193], ["Ge", 0.375, 0.625, 0.2193], ["Ge", 0.625, 0.375, 0.2193], ["Ge", 0.875, 0.125, 0.2193], ["Ge", 0.625, 0.875, 0.2193], ["Ge", 0.875, 0.625, 0.2193], ["Ge", 0.0, 0.25, 0.1754], ["Ge", 0.25, 0.0, 0.1754], ["Ge", 0.0, 0.75, 0.1754], ["Ge", 0.25, 0.5, 0.1754], ["Ge", 0.5, 0.25, 0.1754], ["Ge", 0.75, 0.0, 0.1754], ["Ge", 0.5, 0.75, 0.1754], ["Ge", 0.75, 0.5, 0.1754], ["Ge", 0.125, 0.125, 0.1316], ["Ge", 0.375, 0.375, 0.1316], ["Ge", 0.125, 0.625, 0.1316], ["Ge", 0.375, 0.875, 0.1316], ["Ge", 0.625, 0.125, 0.1316], ["Ge", 0.875, 0.375, 0.1316], ["Ge", 0.625, 0.625, 0.1316], ["Ge", 0.875, 0.875, 0.1316], ["Ge", 0.9986, 0.0005, 0.0883], ["Ge", 0.2512, 0.2478, 0.0878], ["Ge", 0.995, 0.5056, 0.0851], ["Ge", 0.2449, 0.7548, 0.0868], ["Ge", 0.4982, 0.0004, 0.0846], ["Ge", 0.7489, 0.2502, 0.0874], ["Ge", 0.5008, 0.4994, 0.0906], ["Ge", 0.7519, 0.75, 0.0842], ["Ge", 0.1299, 0.3797, 0.0461], ["Ge", 0.368, 0.1243, 0.0395], ["Ge", 0.1108, 0.8748, 0.0408], ["Ge", 0.3848, 0.6323, 0.049], ["Ge", 0.6111, 0.3675, 0.046], ["Ge", 0.8813, 0.1301, 0.0445], ["Ge", 0.6294, 0.8799, 0.0394], ["Ge", 0.8732, 0.6269, 0.0341], ["Ge", 0.0265, 0.2399, 0.0022], ["Ge", 0.2214, 0.0107, 0.9974], ["Ge", 0.9694, 0.7873, 0.9871], ["Ge", 0.2705, 0.4993, 0.008], ["Ge", 0.4646, 0.2786, 0.9972], ["Ge", 0.768, 0.0053, 0.9985], ["Ge", 0.5203, 0.7274, 0.9997], ["Ge", 0.72, 0.4953, 0.0008], ["O", 0.9917, 0.0129, 0.8937], ["O", 0.8569, 0.0091, 0.8187], ["Mg", 0.1156, 0.8353, 0.6645], ["O", 0.3929, 0.5069, 0.8926], ["Mg", 0.8294, 0.0264, 0.7554], ["O", 0.0251, 0.7617, 0.9371], ["O", 0.7745, 0.2531, 0.5667], ["Y", 0.4221, 0.9302, 0.5558], ["O", 0.2171, 0.8316, 0.7117], ["O", 0.662, 0.0152, 0.7384], ["O", 0.1617, 0.0084, 0.7754], ["O", 0.4513, 0.4824, 0.4851], ["Mg", 0.6861, 0.8729, 0.5816], ["O", 0.0161, 0.6371, 0.7593], ["O", 0.4125, 0.0334, 0.7524], ["O", 0.5985, 0.9572, 0.8875], ["Y", 0.6347, 0.591, 0.7598], ["O", 0.5104, 0.0212, 0.4994], ["Mg", 0.6365, 0.3661, 0.5799], ["O", 0.2205, 0.5102, 0.8291], ["Y", 0.0758, 0.1779, 0.9074], ["Y", 0.3209, 0.072, 0.8149], ["Y", 0.16, 0.1815, 0.5344], ["O", 0.781, 0.7329, 0.6027], ["O", 0.4787, 0.6934, 0.7396], ["O", 0.2742, 0.0626, 0.5705], ["Mg", 0.0202, 0.1068, 0.6725], ["Mg", 0.9209, 0.7008, 0.8902], ["O", 0.7644, 0.2393, 0.7815], ["Y", 0.2064, 0.5232, 0.9014], ["O", 0.7353, 0.1663, 0.8754], ["Y", 0.0804, 0.6678, 0.5962], ["O", 0.1573, 0.4351, 0.6481], ["O", 0.1246, 0.3394, 0.7505], ["O", 0.6827, 0.4205, 0.6351], ["O", 0.7232, 0.6576, 0.7004], ["O", 0.5618, 0.6747, 0.8665], ["Mg", 0.8745, 0.8429, 0.6394], ["Y", 0.5383, 0.3848, 0.6774], ["Y", 0.3378, 0.4758, 0.61], ["Mg", 0.1205, 0.8612, 0.8892], ["O", 0.4598, 0.5556, 0.6567], ["O", 0.3629, 0.8615, 0.4659], ["O", 0.0023, 0.5345, 0.4868], ["Mg", 0.2657, 0.9963, 0.7239], ["O", 0.257, 0.9257, 0.9535], ["Mg", 0.2745, 0.7461, 0.951], ["O", 0.1246, 0.1281, 0.9777], ["O", 0.5106, 0.241, 0.9486], ["Mg", 0.4097, 0.182, 0.5915], ["O", 0.5974, 0.3682, 0.8829], ["O", 0.2851, 0.2668, 0.8175], ["O", 0.7819, 0.583, 0.9003], ["Mg", 0.5789, 0.109, 0.8594], ["Mg", 0.0133, 0.7232, 0.4888], ["O", 0.9901, 0.2196, 0.629], ["Y", 0.1056, 0.3442, 0.8264], ["Y", 0.3978, 0.3077, 0.875], ["O", 0.731, 0.5127, 0.5408], ["Y", 0.6497, 0.3665, 0.816], ["Mg", 0.7257, 0.6471, 0.8473], ["Y", 0.6093, 0.0225, 0.6632], ["O", 0.7949, 0.8018, 0.8665], ["O", 0.6106, 0.6028, 0.9814], ["O", 0.5203, 0.2116, 0.8147], ["Mg", 0.4297, 0.3513, 0.526], ["Y", 0.3967, 0.9303, 0.8952], ["O", 0.485, 0.499, 0.803], ["O", 0.9842, 0.7585, 0.5474], ["O", 0.9794, 0.715, 0.6655], ["O", 0.4466, 0.7647, 0.9546], ["O", 0.547, 0.7863, 0.5561], ["Mg", 0.0782, 0.1621, 0.7544], ["O", 0.9268, 0.1395, 0.7221], ["Y", 0.0991, 0.8259, 0.7672], ["Y", 0.251, 0.2936, 0.6857], ["O", 0.7371, 0.0907, 0.9555], ["Y", 0.5371, 0.876, 0.7543], ["Mg", 0.6542, 0.1314, 0.5299], ["Mg", 0.0992, 0.635, 0.8195], ["Mg", 0.8609, 0.183, 0.83], ["Mg", 0.0302, 0.3763, 0.6097], ["O", 0.0294, 0.8032, 0.8355], ["O", 0.1769, 0.1225, 0.6976], ["O", 0.2601, 0.2964, 0.4822], ["Mg", 0.843, 0.6481, 0.5536], ["O", 0.2158, 0.57, 0.5667], ["O", 0.7381, 0.4051, 0.9566], ["O", 0.4903, 0.4748, 0.5672], ["O", 0.3915, 0.2973, 0.6383], ["O", 0.6776, 0.7733, 0.7942], ["O", 0.5315, 0.2394, 0.5522], ["O", 0.2586, 0.736, 0.8909], ["Mg", 0.0416, 0.0075, 0.832], ["O", 0.2115, 0.9919, 0.8642], ["O", 0.2448, 0.7172, 0.7908], ["O", 0.5307, 0.8658, 0.6845], ["O", 0.7308, 0.2294, 0.4862], ["O", 0.037, 0.172, 0.814], ["O", 0.1905, 0.8169, 0.6107], ["O", 0.2136, 0.5888, 0.9681], ["Mg", 0.1314, 0.9685, 0.5927], ["Mg", 0.6061, 0.8323, 0.8478], ["O", 0.6157, 0.6259, 0.4588], ["Mg", 0.3083, 0.6872, 0.734], ["O", 0.9852, 0.3019, 0.9549], ["O", 0.1976, 0.3272, 0.8931], ["O", 0.7505, 0.525, 0.8086], ["Mg", 0.8472, 0.8395, 0.8092], ["O", 0.9077, 0.8626, 0.7503], ["O", 0.6389, 0.2073, 0.6867], ["Y", 0.0745, 0.5022, 0.7146], ["Y", 0.3337, 0.4169, 0.7736], ["Y", 0.8056, 0.5577, 0.6452], ["O", 0.021, 0.0455, 0.5532], ["O", 0.1803, 0.6834, 0.4743], ["O", 0.8989, 0.4491, 0.6922], ["Y", 0.5773, 0.5396, 0.9126], ["O", 0.7663, 0.992, 0.5453], ["O", 0.7623, 0.9709, 0.6305], ["O", 0.442, 0.8784, 0.8286], ["O", 0.9386, 0.5231, 0.5915], ["O", 0.8562, 0.892, 0.9734], ["O", 0.4049, 0.2966, 0.7259], ["O", 0.8757, 0.3713, 0.4519], ["Y", 0.5675, 0.608, 0.5313], ["O", 0.1235, 0.1179, 0.4609], ["O", 0.4118, 0.1136, 0.8785], ["O", 0.9499, 0.2993, 0.8701], ["O", 0.3646, 0.3953, 0.9832], ["Y", 0.5524, 0.1762, 0.7497], ["Y", 0.1777, 0.4641, 0.5162], ["O", 0.2827, 0.3298, 0.5588], ["O", 0.2629, 0.5254, 0.7243], ["O", 0.0112, 0.9604, 0.6402], ["Mg", 0.8849, 0.7103, 0.7228], ["Mg", 0.6726, 0.2472, 0.9272], ["Y", 0.8953, 0.4351, 0.9098], ["Y", 0.8576, 0.3736, 0.5252], ["Y", 0.8709, 0.1065, 0.5937], ["Mg", 0.9156, 0.9203, 0.527], ["O", 0.6347, 0.402, 0.7384], ["O", 0.8164, 0.7296, 0.4911], ["O", 0.023, 0.5577, 0.8768], ["O", 0.988, 0.9004, 0.4728], ["Mg", 0.539, 0.6961, 0.6796], ["O", 0.0437, 0.3363, 0.5424], ["Y", 0.7971, 0.9854, 0.895], ["Y", 0.8008, 0.2958, 0.7162], ["Y", 0.3819, 0.6574, 0.8367], ["O", 0.5129, 0.0266, 0.6008]]}, "definitions": "The barrier for holes is the channel's valence edge less the insulator's, and that for electrons is the insulator's conduction edge less the channel's. By our own rule, the glass's valence edge passes over one filled level for every 20 anions, which in oxides usually puts it 0.2 to 0.7 eV under the highest, and with nitrogen can put it further. Its conduction edge passes over up to as many empty levels that are spread over fewer than ten atoms.", "run_times": ["r²SCAN and HSE06 on the channel's crystal in our DFT code (8 atoms): 44 s on 16 vCPUs (Intel Xeon).", "melt, quench and vibrations of the glass with PET-MAD, 6 runs (108 atoms): 1,428 to 1,977 s each on 4 vCPUs (AMD EPYC).", "r²SCAN relaxation of the glass in our DFT code, 6 runs (108 atoms): 84 to 479 s each on 16 vCPUs (AMD EPYC, Intel Xeon).", "levels of the glass in our DFT code, once with HSE06 and twice with dielectric-dependent PBE0, 6 runs (108 atoms): 195 to 563 s each on 16 vCPUs (AMD EPYC, Intel Xeon).", "melt and quench of the insulator on the channel with PET-MAD, 10 runs (239 atoms): 524 to 2,145 s each on 16 vCPUs (AMD EPYC, Intel Xeon).", "r²SCAN relaxation of the stack in our DFT code, 10 runs (239 atoms): 228 to 944 s each on 16 vCPUs (AMD EPYC, Intel Xeon)."]}